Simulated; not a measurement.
{"formula": "P4O3S6", "space_group": "P2_1/m", "property": "effective masses", "method": {"name": "r²SCAN+rVV10 without spin–orbit coupling or phonons, as the bare bands' conductivity masses, averaged over each edge's carriers at 300 K", "program": "The DFT code and BoltzTraP2 26.3.1"}, "notes": ["A carrier's mass is the harmonic mean over directions.", "The distance to the next band is the least at one k-point, among the states within 0.1 eV of the edge.", "Coordinates of k are in the reciprocal axes of the conventional cell.", "The remaining notes are on the crystal's structure and ground state.", "In a crystal of molecules, the gap in r²SCAN+rVV10 was typically 35 to 45% narrower than by G₀W₀ in our tests."], "caution": "Some of these results are doubtful; see the notes after them.", "structure": {"cell": {"a": 6.554, "b": 12.172, "c": 7.035, "beta": 103.55}, "sites": [["P", "2e", 0.2022, 0.25, 0.31], ["P", "2e", 0.7121, 0.25, 0.5306], ["P", "4f", 0.319, 0.1287, 0.682], ["O", "2e", 0.2994, 0.25, 0.7707], ["O", "4f", 0.2003, 0.1473, 0.4553], ["S", "2e", 0.497, 0.25, 0.2508], ["S", "2e", 0.9768, 0.25, 0.0868], ["S", "4f", 0.2058, 0.0144, 0.8063], ["S", "4f", 0.366, 0.6102, 0.3167]], "relaxed_in": "r²SCAN+rVV10", "starting_structure": "a calculated one from the Materials Project"}, "values": {"electron_mass_mₑ": 2.2, "electron_masses_by_direction_mₑ": {"at 6° from [101]": 1.1, "along b": 2.6, "along [10−1]": 18}, "electron_density_of_states_mass_mₑ": 3.1, "effective_density_of_conduction_states_at_300_K_per_cm3": 1.4e+20, "conduction_bottom_at": "zone-boundary point k = (0.5, 0, −0.5)", "distance_to_the_next_conduction_band_eV": 0.02, "hole_mass_mₑ": 3.0, "hole_masses_by_direction_mₑ": {"along b": 1.9, "at 6° from the normal to the bc plane": 3.7, "at 6° from c": 5.0}, "hole_density_of_states_mass_mₑ": 3.3, "effective_density_of_valence_states_at_300_K_per_cm3": 1.5e+20, "valence_top_at": "zone-boundary point k = (0.5, 0, −0.5)", "distance_to_the_next_valence_band_eV": 0.0}, "ground_state": {"method": "r²SCAN+rVV10", "program": "dft", "energy_above_hull_meV_per_atom": 12, "magnetic_order": "none"}, "notes_on_the_results": {"on_the_method": {"known_error": "We have no test on crystals of molecules or on bands as narrow as its holes', whose masses depend strongly on the functional, and whose real carriers often hop as small polarons."}}, "run_times": {"this_property": ["r²SCAN+rVV10 single point with band energies, 5 runs (26 atoms, 18 k-points): from 10 s (bands at 38 k-points) to 40 s (bands at 320 k-points) on 16 vCPUs (AMD EPYC), summing to 2.1 min.", "BoltzTraP2, band interpolation and Boltzmann transport (26 atoms, 13 bands, 518 irreducible k-points): 7 s on 4 vCPUs (AMD EPYC).", "Together these used 34 vCPU-minutes."]}}